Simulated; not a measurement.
{"formula": "CaPtSi3", "space_group": "I4mm", "property": "phonon spectrum", "method": {"name": "harmonic phonons by finite displacements in r²SCAN", "program": "The DFT code for the forces and phonopy 4.13 for the interpolation, with our own scripts for the force constants and sums", "known_error": "In our tests on crystals that r²SCAN makes metals without moments, the entropy at 298 K was typically 2% from the measured one and at worst 13% too low (13 crystals), the highest optical frequency at Γ, without any longitudinal shift, typically 4% and at worst 14% (14), and the zone's boundary wasn't tested."}, "notes": ["The force constants are from frozen waves at 10 distinct wavevectors, on a superlattice that is at least 11 Å across.", "The electrons are smeared by 0.15 eV, which weakens any anomaly that comes from the Fermi surface.", "The sums over the modes are given whether or not the crystal survives to each temperature, and leave out anharmonicity, thermal expansion and the electrons' part.", "The k-points can move a metal's low modes far: in our tests a denser mesh raised one by half in one metal, and made a large imaginary one real in another.", "An instability that the Fermi surface causes between the calculated wavevectors could be missed, as could a weak one to a uniform strain.", "The Debye temperature is that of a Debye spectrum with the same mean frequency, and can lie far from the usual one, which rests on the sound waves.", "The dispersion's lines are in the reciprocal axes of the conventional cell, and run from Γ up to the wave that doubles the primitive cell. A point with * is interpolated, which is least sure for the lowest branches, and can make a real mode imaginary.", "Wavevectors q are in the reciprocal axes of the conventional cell.", "The values leave out spin–orbit coupling."], "structure": {"cell": {"a": 4.224, "c": 9.851}, "sites": [["Ca", "2a", 0, 0, 0], ["Pt", "2a", 0, 0, 0.358], ["Si", "2a", 0, 0, 0.5994], ["Si", "4b", 0, 0.5, 0.2407]], "relaxed_in": "r²SCAN", "starting_structure": "a calculated one from the Materials Project"}, "values": {"has_imaginary_modes": false, "highest_frequency_cm-1": 418, "optical_frequencies_at_gamma_cm-1": [128, 128, 159, 170, 170, 270, 270, 280, 288, 338, 338, 400], "frequencies_at_zone_boundary_cm-1": {"q = (0, 0, 1)": [74, 74, 131, 134, 134, 141, 141, 169, 272, 274, 274, 287, 339, 339, 374], "q = (1/2, 0, 1/2)": [76, 82, 125, 127, 147, 158, 166, 206, 251, 255, 288, 322, 340, 362, 377], "q = (1/2, 1/2, 0)": [102, 110, 127, 148, 153, 156, 169, 222, 245, 262, 316, 319, 330, 370, 418]}, "dispersion_cm-1": {"(ζ, 0, 0)": {"ζ = 0": [0, 0, 0, 128, 128, 159, 170, 170, 270, 270, 280, 288, 338, 338, 400], "ζ = 1/4*": [47, 58, 87, 127, 143, 157, 169, 182, 258, 261, 286, 304, 338, 350, 395], "ζ = 1/2": [75, 89, 121, 127, 149, 159, 167, 205, 254, 259, 285, 323, 340, 364, 381], "ζ = 3/4*": [76, 86, 120, 130, 147, 153, 155, 180, 264, 268, 284, 304, 339, 356, 371], "ζ = 1": [74, 74, 131, 134, 134, 141, 141, 169, 272, 274, 274, 287, 339, 339, 374]}, "(ζ, ζ, 0)": {"ζ = 0": [0, 0, 0, 128, 128, 159, 170, 170, 270, 270, 280, 288, 338, 338, 400], "ζ = 1/8*": [35, 42, 63, 126, 140, 155, 170, 176, 261, 265, 289, 293, 337, 346, 398], "ζ = 1/4": [67, 78, 103, 127, 141, 166, 172, 194, 254, 257, 294, 311, 332, 366, 395], "ζ = 3/8*": [96, 98, 122, 137, 150, 158, 172, 217, 248, 258, 307, 323, 326, 373, 407], "ζ = 1/2": [102, 110, 127, 148, 153, 156, 169, 222, 245, 262, 316, 319, 330, 370, 418]}, "(0, 0, ζ)": {"ζ = 0": [0, 0, 0, 128, 128, 159, 170, 170, 270, 270, 280, 288, 338, 338, 400], "ζ = 1/4*": [26, 26, 47, 128, 128, 161, 165, 165, 270, 270, 280, 288, 338, 338, 395], "ζ = 1/2": [50, 50, 90, 129, 129, 155, 155, 165, 271, 271, 278, 287, 338, 338, 385], "ζ = 3/4*": [67, 67, 120, 132, 132, 145, 145, 168, 273, 273, 274, 287, 339, 339, 377], "ζ = 1": [74, 74, 131, 134, 134, 141, 141, 169, 272, 274, 274, 287, 339, 339, 374]}}, "density_of_states": {"bin_width_cm-1": 25, "percent_of_modes": [0, 1, 4, 8, 8, 11, 16, 3, 3, 1, 13, 6, 8, 7, 6, 5, 1]}, "mean_frequency_cm-1": 219, "mean_frequency_by_element_cm-1": {"Ca": 163, "Pt": 119, "Si": 270}, "debye_temperature_of_the_mean_frequency_K": 419, "widest_gap_cm-1": 23, "branch_groups": [{"branches": 8, "range_cm-1": [0, 222], "kinetic_energy_percent": {"Ca": 35, "Pt": 34, "Si": 31}}, {"branches": 7, "range_cm-1": [245, 418], "kinetic_energy_percent": {"Si": 94}}], "zero_point_energy_meV_per_atom": 40.6, "vibrational_free_energy_meV_per_atom": {"50 K": 40, "100 K": 38, "200 K": 23, "298 K": -1, "600 K": -118, "1000 K": -330}, "vibrational_entropy_J_per_K_mol_atoms": {"50 K": 2.2, "100 K": 8.1, "200 K": 19.6, "298 K": 28.1, "600 K": 44.5, "1000 K": 57.1}, "isochoric_heat_capacity_J_per_K_mol_atoms": {"50 K": 5.0, "100 K": 12.5, "200 K": 20.0, "298 K": 22.4, "600 K": 24.3, "1000 K": 24.7}, "isochoric_specific_heat_at_298_K_J_per_g_K": 0.351, "mean_on_site_force_constant_N_per_m": {"Ca": 67, "Pt": 215, "Si": 134}, "rms_displacement_along_one_axis_at_298_K_Å": {"Ca": 0.094, "Pt": 0.07, "Si": 0.088}, "rms_displacement_along_one_axis_at_0_K_Å": {"Ca": 0.052, "Pt": 0.03, "Si": 0.052}, "rms_displacement_by_axis_at_298_K_Å": {"Ca": {"c": 0.094, "perpendicular to c": 0.095}, "Pt": {"c": 0.068, "perpendicular to c": 0.072}, "Si": {"c": 0.077, "perpendicular to c": 0.093}}}, "measured": ["Measured: Debye temperature 370 K (polycrystal, calorimetric, T^3 term of low-temperature specific heat)."], "ground_state": {"method": "r²SCAN", "program": "dft", "energy_above_hull_meV_per_atom": 12, "magnetic_order": "none"}, "notes_on_the_results": {"notes": ["The zone's boundary is listed only where a wave doubles the cell. The softest mode there has 81% of its kinetic energy on Pt and 18% on Si, and moves the atoms mostly perpendicular to c. Pt moves furthest."]}, "run_times": {"this_property": ["r²SCAN single point (5 atoms, 1,152 k-points): 13 s on 4 vCPUs (AMD EPYC).", "r²SCAN single point, 58 runs: from 11 s (5 atoms, 1,152 k-points) to 60 s (20 atoms, 288 k-points) on 16 vCPUs, summing to 33 min.", "phonopy, phonon spectrum and thermal properties from given force constants (5 atoms): 2 s on 4 vCPUs (AMD EPYC).", "phonopy, phonon density of states from given force constants (5 atoms): 2 s on 4 vCPUs (AMD EPYC).", "phonopy, phonon dispersion from given force constants (5 atoms): 2 s on 4 vCPUs (AMD EPYC).", "Together these used 8.8 vCPU-hours."]}}